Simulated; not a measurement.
{"formula": "RbHgCl3", "space_group": "C2/m", "property": "relaxed structure and formation energy", "method": {"name": "r²SCAN+rVV10", "program": "dft"}, "notes": ["A learned potential took the relaxation's first steps, and DFT finished it. No distortion of lower symmetry was looked for, except any that an order of spins or orbitals brings, so the crystal may be unstable against one.", "The values with spin–orbit coupling rest on a further run, with no atom moved. All the others leave it out.", "The hull is built from a list of measured and predicted phases of these elements, in the same method. Most of those were relaxed by a learned potential and then loosely by DFT, which in a few left the potential's cell as it was.", "A label such as Cl1 counts that element's sites, in the structure's order.", "The formation energy is relative to bcc Rb, solid Hg and Cl₂ molecules.", "The gap of a halide in r²SCAN+rVV10 is typically 25 to 35% too narrow, by our tests."], "values": {"formation_energy_eV_per_atom": -1.43, "energy_above_hull_meV_per_atom": 43, "cohesive_energy_eV_per_atom": 2.53, "band_gap_eV": 3.14, "gap_is_direct": true, "least_direct_gap_eV": 3.14, "density_g_per_cm3": 4.29, "volume_Å3_per_atom": 30.39, "magnetic_order": "none", "formation_energy_with_spin_orbit_eV_per_atom": -1.428, "band_gap_with_spin_orbit_eV": 3.11, "least_direct_gap_with_spin_orbit_eV": 3.11, "dimensions_of_bonding": 3, "is_polar": false, "nearest_neighbours_Å": {"Hg–Cl": 2.43, "Rb–Cl": 3.23}, "neighbours": {"Rb": "8 Cl at 3.23 to 3.51 Å", "Hg": "4 Cl (2 at 2.43 and 2 at 2.65 Å) [HgCl₄, with angles of 84, 98, 117 and 133°]", "Cl1": "2 Hg at 2.65 Å (96° apart) and 2 Rb at 3.23 and 3.25 Å", "Cl2": "1 Hg at 2.43 Å and 3 Rb (1 at 3.30, 1 at 3.31 and 1 at 3.51 Å)"}, "shortest_distances_of_other_pairs_Å": {"Hg–Hg": 3.92}, "lowest_mixture_of_other_formulas": [{"formula": "RbHg5Cl11", "space_group": "C2/m", "share_of_atoms": 0.537, "formation_energy_eV_per_atom": -1.037, "structure_is_from": "the Materials Project"}, {"formula": "Rb4HgCl6", "space_group": "R-3c", "share_of_atoms": 0.463, "formation_energy_eV_per_atom": -1.927, "structure_is_by_analogy": true}], "energy_above_that_mixture_meV_per_atom": 19}, "structure": {"cell": {"a": 13.441, "b": 9.966, "c": 4.541, "beta": 92.19}, "sites": [["Rb", "4i", 0.2244, 0, 0.2305], ["Hg", "4g", 0, 0.3032, 0], ["Cl", "4i", 0.3965, 0, 0.7455], ["Cl", "8j", 0.1322, 0.2061, 0.7184]], "relaxed_in": "r²SCAN+rVV10", "before_relaxation": {"source": "a calculated one from the Alexandria database", "space_group": "C2/m", "cell": {"a": 13.981, "b": 10.03, "c": 4.906, "beta": 90.44}, "sites": [["Rb", "4i", 0.2307, 0, 0.2515], ["Hg", "4g", 0, 0.3042, 0], ["Cl", "4i", 0.3993, 0, 0.7603], ["Cl", "8j", 0.1331, 0.2013, 0.7526]]}}, "notes_on_the_results": {"notes": ["Through its 4 Cl, Hg shares an edge with 1 Hg. That count leaves out Rb.", "The crystal lies 43 meV per atom above another structure of this formula, one built by analogy with a form of RbCdCl₃, in space group Pnma. That structure has a formation energy of −1.474 eV per atom and 27.8 Å³ per atom, and is listed with 20 atoms in its primitive cell. On its own mesh of k-points, that structure's gap is 2.9 eV in r²SCAN+rVV10.", "No moments survive from a start with parallel spins.", "The band gap is direct, at Γ."], "on_the_method": {"known_error": "On compounds with a large volume per atom in our tests, it missed measured formation enthalpies by 0.06 eV per atom and volumes by 1.7% on average. Its competing phases and elements may have used any of our builds. Put on one zero, their energies agreed within 0.13 meV per atom in nine of ten, but about one magnetic run in fifty ended in another state."}}, "run_times": {"relaxation_and_ground_state": ["The learned potential PET-MAD, first guess at the structure, which DFT may not use (10 atoms): 13 s on 4 vCPUs (AMD EPYC).", "r²SCAN+rVV10 single point, 3 runs (10 atoms): from 13 s (24 k-points) to 30 s (32 k-points, spin-polarised) on 4 vCPUs (Intel Xeon), summing to 66 s.", "r²SCAN+rVV10 relaxation (10 atoms, 32 k-points, 7 steps): 14 s on 16 vCPUs (Intel Xeon).", "r²SCAN+rVV10 single point with band energies (10 atoms, 32 k-points, bands at 78 k-points): 6 s on 16 vCPUs (AMD EPYC).", "r²SCAN+rVV10 single point with band energies (10 atoms, 32 k-points, bands at 5 k-points): 11 s on 4 vCPUs (Intel Xeon).", "r²SCAN+rVV10+SOC single point with band energies (10 atoms, 24 k-points, bands at 9 k-points): 10 s on 16 vCPUs (Intel Xeon).", "Together these used 14 vCPU-minutes."]}}